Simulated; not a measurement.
{"formula": "C2H12Cl2N8O10Sr", "space_group": "P-1", "property": "effective masses", "method": {"name": "r²SCAN+rVV10 without spin–orbit coupling or phonons, as the bare bands' conductivity masses, averaged over each edge's carriers at 300 K", "program": "The DFT code and BoltzTraP2 26.3.1", "known_error": "We have no test on bands as narrow as its holes', whose masses depend strongly on the functional, and whose real carriers often hop as small polarons, while in our tests the electrons' masses of 12 semiconductors were 8% off HSE06's."}, "notes": ["A carrier's mass is the harmonic mean over directions.", "The distance to the next band is the least at one k-point, among the states within 0.1 eV of the edge.", "A density-of-states mass gives the effective density of states at 300 K, and can lie under the conductivity mass where a band isn't parabolic.", "Values are capped at 50 mₑ. A heavier mass is only rough, and the interpolation's noise can make it far too light.", "Coordinates of k are in the reciprocal axes of the conventional cell.", "The remaining notes are on the crystal's structure and ground state.", "The gap in r²SCAN+rVV10 is typically 20 to 30% too narrow, by our tests."], "values": {"electron_mass_mₑ": 0.77, "electron_masses_by_direction_mₑ": {"at 17° from the normal to the bc plane": 0.68, "at 19° from [011]": 0.81, "at 12° from [01−1]": 0.86}, "electron_density_of_states_mass_mₑ": 0.76, "effective_density_of_conduction_states_at_300_K_per_cm3": 1.7e+19, "conduction_bottom_at": "Γ", "distance_to_the_next_conduction_band_eV": 0.55, "hole_mass_mₑ": "over 50", "hole_masses_by_direction_mₑ": {"at 22° from [1−11]": 46, "at 5° from [110]": "over 50", "at 19° from [011]": "over 50"}, "hole_density_of_states_mass_mₑ": 21, "effective_density_of_valence_states_at_300_K_per_cm3": 2.4e+21, "valence_top_at": "zone-boundary point k = (0, 0, 0.5)", "distance_to_the_next_valence_band_eV": 0.0}, "structure": {"cell": {"a": 8.733, "b": 9.646, "c": 10.092, "alpha": 107.52, "beta": 107.6, "gamma": 104.94}, "sites": [["Sr", "2i", 0.2464, 0.4832, 0.5015], ["C", "2i", 0.108, 0.5503, 0.7866], ["C", "2i", 0.3725, 0.1956, 0.3373], ["O", "2i", 0.0584, 0.5259, 0.6488], ["O", "2i", 0.2069, -0.0121, 0.9175], ["O", "2i", 0.2126, 0.1081, 0.746], ["O", "2i", 0.2375, 0.795, 0.1981], ["O", "2i", 0.2638, 0.7046, 0.3929], ["O", "2i", 0.3048, 0.2667, 1.0076], ["O", "2i", 0.3525, 0.5982, 0.1986], ["O", "2i", 0.4323, 0.3413, 0.412], ["O", "2i", 0.4776, 0.1367, 0.93], ["O", "2i", 0.4835, 0.1397, 0.6155], ["N", "2i", 0.0351, 0.6171, 0.8752], ["N", "2i", 0.0871, 0.3247, 0.1885], ["N", "2i", 0.1506, 0.1624, 0.427], ["N", "2i", 0.2154, 0.0999, 0.3197], ["N", "2i", 0.2349, 0.5082, 0.8564], ["N", "2i", 0.3354, 0.4603, 0.7807], ["N", "2i", 0.3831, 0.789, 0.722], ["N", "2i", 0.454, 0.1228, 0.2648], ["H", "2i", 0.0202, 0.0984, 0.3768], ["H", "2i", 0.0283, 0.2058, 0.1505], ["H", "2i", 0.1019, 0.6664, 0.9905], ["H", "2i", 0.1811, 0.3462, 0.1493], ["H", "2i", 0.2019, 0.1412, 0.5206], ["H", "2i", 0.1947, -0.0163, 0.2867], ["H", "2i", 0.2768, 0.5356, 0.9699], ["H", "2i", 0.2961, 0.8305, 0.6721], ["H", "2i", 0.33, 0.3525, 0.7772], ["H", "2i", 0.3898, 0.8117, 0.8295], ["H", "2i", 0.4064, 0.004, 0.2094], ["H", "2i", 0.4613, 0.5376, 0.8426], ["Cl", "2i", 0.3006, 0.1242, 0.9009], ["Cl", "2i", 0.3455, 0.7401, 0.2953]], "relaxed_in": "r²SCAN+rVV10", "starting_structure": "a measured one from the Crystallography Open Database"}, "ground_state": {"method": "r²SCAN+rVV10", "program": "dft", "energy_above_hull_meV_per_atom": 604, "magnetic_order": "none"}, "notes_on_the_results": {"notes": ["Holes, whose edge lies at the zone-boundary point k = (0, 0, 0.5): 46.3 mₑ at 22° from [1−11], 89 at 5° from [110] and 140 at 19° from [011], with a harmonic mean of 75. Their density-of-states mass, with all bands and valleys, is 21.0 mₑ. At the edge's own wavevector, the next band lies 0.02 eV lower. Among the states within 0.1 eV of the edge, that vertical distance falls to zero."]}, "run_times": {"this_property": ["r²SCAN+rVV10 single point with band energies, 5 runs (70 atoms, 18 k-points): from 27 s (bands at 42 k-points) to 2.1 min (bands at 320 k-points) on 16 vCPUs (AMD EPYC), summing to 6.8 min.", "BoltzTraP2, band interpolation and Boltzmann transport (70 atoms, 5 bands, 537 irreducible k-points): 6 s on 4 vCPUs (AMD EPYC).", "Together these used 1.8 vCPU-hours."]}}